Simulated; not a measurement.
{"formula": "Ba8As3PI4", "space_group": "R-3m", "property": "electric field gradients and quadrupole couplings", "method": {"name": "r²SCAN+rVV10", "program": "dft", "known_error": "In our tests on 74 crystals, 83 quadrupole couplings of various elements lay typically 10% from the measured ones, and within 25% four times in five, though small ones can be far off."}, "notes": ["The gradients are for atoms at rest. Vzz is the tensor's principal value of largest size. A coupling is the size of eQVzz/h, for the isotope's tabulated quadrupole moment Q (Stone, IAEA, INDC(NDS)-0833, 2021). A site's number counts its element's sites in the structure's order.", "Spin–orbit coupling is left out, which can move the gradients at and beside I. In our tests it moved some heavy elements' by next to nothing, and Bi's in Bi₂Se₃ by over half.", "The remaining notes are on the crystal's structure and ground state.", "The gap in r²SCAN+rVV10 is typically 20 to 30% too narrow, by our tests."], "caution": "Some of these results are doubtful; see the notes after them.", "values": {"sites": {"Ba1": {"Vzz_1e21_V_per_m2": 3.29, "asymmetry": 0.0, "isotope": "137Ba", "quadrupole_coupling_size_MHz": 18.7, "highest_NQR_line_MHz": 9.37}, "Ba2": {"Vzz_1e21_V_per_m2": 3.46, "asymmetry": 0.16, "isotope": "137Ba", "quadrupole_coupling_size_MHz": 19.7, "highest_NQR_line_MHz": 9.91}, "As": {"Vzz_1e21_V_per_m2": 3.05, "asymmetry": 0.13, "isotope": "75As", "quadrupole_coupling_size_MHz": 22.9, "highest_NQR_line_MHz": 11.5}, "P": {"Vzz_1e21_V_per_m2": 1.21, "asymmetry": 0.0}, "I1": {"Vzz_1e21_V_per_m2": -0.15, "asymmetry": 0.0, "Vzz_axis": "along c", "isotope": "127I", "quadrupole_coupling_size_MHz": 2.49, "highest_NQR_line_MHz": 0.747}, "I2": {"Vzz_1e21_V_per_m2": 0.65, "asymmetry": 0.96, "Vzz_axis": "at 41° to its shortest bond (to Ba)", "isotope": "127I", "quadrupole_coupling_size_MHz": 10.8, "highest_NQR_line_MHz": 2.88}}}, "structure": {"cell": {"a": 9.581, "c": 24.705}, "sites": [["Ba", "6c", 0, 0, 0.2351], ["Ba", "18h", 0.165, 0.835, 0.568], ["As", "9d", 0.5, 0, 0.5], ["P", "3b", 0, 0, 0.5], ["I", "3a", 0, 0, 0], ["I", "9e", 0.5, 0, 0]], "relaxed_in": "r²SCAN+rVV10", "starting_structure": "a calculated one from the Alexandria database"}, "ground_state": {"method": "r²SCAN+rVV10", "program": "dft", "energy_above_hull_meV_per_atom": 1, "magnetic_order": "none"}, "notes_on_the_results": {"notes": ["By Löwdin's projections, I1's p orbital along the axis of Vzz holds 1.77 electrons, and the two across it 1.80 each on average; I2's p orbital along the axis of Vzz holds 1.77 electrons, and the two across it 1.79 each on average. These counts move charge from anions to cations, so they compare only between sites with like neighbours, and to about 0.03 electron. In our tests an imbalance of under 0.2 electron followed the gradient poorly.", "Where the asymmetry is near 1, Vzz's sign and axis say little."]}, "run_times": {"this_property": ["r²SCAN+rVV10 single point with electric field gradients (16 atoms, 4×4×4 k-mesh): 61 s on 4 vCPUs (Intel Xeon).", "r²SCAN+rVV10 single point (16 atoms, 4×4×4 k-mesh): 88 s on 4 vCPUs (Intel Xeon).", "Together these used 9.9 vCPU-minutes."]}}